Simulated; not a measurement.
{"formula": "Sr2ZnMoO6", "space_group": "P2_1/c", "property": "spin–orbit splittings at the band edges", "method": {"name": "r²SCAN with spin–orbit coupling", "program": "dft", "known_error": "In our tests on 11 semiconductors with no atom heavier than tellurium, r²SCAN's split-off energies were typically 5% under the measured ones (in Carrier and Wei, arXiv:cond-mat/0403409), while its gaps are usually too narrow, and its spin splittings have had only one test against measurement (Sakano et al., arXiv:1205.3005)."}, "notes": ["The bands, and so the gap, were made self-consistent with spin–orbit coupling, with no atom moved.", "The crystal has an inversion, which with time reversal keeps every level twofold, so no band's spins are split.", "Coordinates of k are in the reciprocal axes of the conventional cell.", "The remaining notes are on the crystal's structure and ground state.", "The gap in r²SCAN is typically 20 to 30% too narrow, by our tests."], "values": {"r²SCAN_gap_without_the_coupling_eV": 2.53, "r²SCAN_gap_with_the_coupling_eV": 2.52, "valence_top_at": "zone-boundary point k = (0.5, 0, 0)", "conduction_bottom_at": "Γ", "valence_spin_splitting_meV": 0, "valence_spin_splitting_coefficient_α_eV_Å": 0, "conduction_spin_splitting_meV": 0, "conduction_spin_splitting_coefficient_α_eV_Å": 0}, "measured": ["Measured on Sr2ZnMoO6 (I4/m): band gap 2.7 eV (powder, diffuse reflectance)."], "structure": {"cell": {"a": 5.616, "b": 5.594, "c": 9.694, "beta": 125.34}, "sites": [["Sr", "4e", 0.2524, 0.0174, 0.7495], ["Zn", "2a", 0, 0, 0], ["Mo", "2d", 0.5, 0, 0.5], ["O", "4e", 0.2082, 0.0061, 0.2608], ["O", "4e", 0.2661, 0.7172, 0.027], ["O", "4e", 0.3119, 0.2371, 0.0274]], "relaxed_in": "r²SCAN", "starting_structure": "a calculated one from the Alexandria database"}, "ground_state": {"method": "r²SCAN", "program": "dft", "energy_above_hull_meV_per_atom": 2, "magnetic_order": "none"}, "notes_on_the_results": {"notes": ["Without the coupling, neither edge is a threefold level that lies clear of the other bands, so no split-off energy is given."]}, "run_times": {"this_property": ["r²SCAN+SOC single point with band energies (20 atoms, 36 k-points, with a search for the band edges over many further k-points): 13 s on 16 vCPUs (AMD EPYC)."]}}